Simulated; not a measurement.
{"series": "the O vacancy in a stack of amorphous Al₂O₃ on bixbyite In₂O₃(001), by its depth at interface 1, bixbyite In₂O₃(001) under amorphous Al₂O₃", "what_changes": "its depth, and with it the local bonds and strain, and the potential of any built-in field, which in a glass is an accident of this small cell", "about": "These values are gathered from the members' own records, and the series may have further members that aren't given here. A pair of members is compared in the methods that have both. The methods disagree on it if two put it in opposite orders, each by more than any stated margin, and it's otherwise too close to tell if one is within that margin. Signs are counted likewise. A percentage is null where the mean size is within the margin. Agreement between methods doesn't show that they're right.", "quantities": [{"quantity": "the level +2/+1, in eV over the valence edge of bixbyite In₂O₃", "methods_and_checks": ["Plane-wave PAW DFT, with waves that fade out about a cutoff of 510 eV and end at 561, the one k-point (¼, ¼, ¼) and 0.01 eV of Gaussian smearing. The meta-GGA r²SCAN and the screened hybrid HSE06 each relaxed all the atoms, at a fixed lattice. Each cell is a periodic stack of 200 to 350 atoms or so, and a charge's images are corrected for in a model of layered dielectrics. Each charge has the lowest form that a search found near that site with the charge kept at the defect. Where a level lies outside the stack's gap, one of its charges is only metastable, and may lie several eV over a form that gives its carrier to the bands. A layer's band edges are calculated apart, in the same functional on a k-mesh, and lined up by the potential at its inner atoms. They are the bulk material's, and lack a thin layer's confinement, though a monolayer's are those of the lone sheet. A crystal's have r²SCAN's shift from spin–orbit coupling, which nothing else has, and a glass's lie in the tails of its bands. Against 10 measured levels of dangling bonds at Si and SiC under SiO₂, HSE06 was 0.58 eV off on average (28% of the gap). That failed our check, as it did no better between like cases than predicting no change. On Si its +1/0 levels were on average 0.31 eV too low (28%), and its 0/−1 levels 0.13 eV too high (12%). On SiC those of a C adatom over a second-layer C, which may not be the measured centre, were 2.01 eV too high (62%). Against 46 measured levels of main-group defects in bulk crystals, placed in the middle of such stacks' channels, HSE06 gave a value for 43, and was 0.13 eV off on average (7% of the gap). That missed our marks, but beat predicting no change between like cases. Against 24 measured levels of transition metals placed likewise, HSE06 was 0.18 eV off on average (13% of the gap). That passed our check. Against 9 measured levels in insulators, which are less surely assigned, HSE06 gave a value for 7, and was 0.54 eV off on average (8% of the insulator's calculated gap), mostly too low. That missed our marks, but beat predicting no change between like cases. Against 36 measured valence offsets at insulators, HSE06 was 0.73 eV off on average (36% of their size), mostly too low. That missed our marks, but beat predicting no change between like cases. HSE06's isotropic hyperfine couplings were a median of 22% from 9 measured ones. That missed our marks, but beat predicting no change between like cases. On amorphous Al₂O₃ on bixbyite In₂O₃(001): The disorder of so small a cell leaves a built-in field of about 0.5 V/nm in the film, in HSE06, which shifts its levels with depth. No vacancy was annealed. An ionic glass can close up around an ionised one, so charge +2 may reach lower forms, which would raise its levels. In two bulk cells of amorphous IGZO, anneals gained 0.5 to 0.9 eV, though much of that may have been the glass's own ageing."], "members": [{"member": "7.3 Å into the bixbyite In₂O₃ from interface 1, bixbyite In₂O₃(001) under amorphous Al₂O₃ (at O53, which was bonded to four In)", "note": "In a cell of twice the area, charge +2 relaxed to other bonds, which is part of its change there.", "HSE06": 2.66, "HISS": 3.35, "TASK": 2.3, "r²SCAN": 1.89}, {"member": "4.7 Å into the bixbyite In₂O₃ from interface 1, bixbyite In₂O₃(001) under amorphous Al₂O₃ (at O83, which was bonded to four In)", "HSE06": 2.6, "TASK": 2.1, "r²SCAN": 1.75}, {"member": "2.4 Å into the bixbyite In₂O₃ from interface 1, bixbyite In₂O₃(001) under amorphous Al₂O₃ (at O100, which was bonded to four In)", "note": "In HSE06 these two charges are never the lowest together.", "HSE06": 2.86, "HISS": 3.53, "TASK": 2.44, "r²SCAN": 2.06}, {"member": "0.0 Å into the bixbyite In₂O₃ from interface 1, bixbyite In₂O₃(001) under amorphous Al₂O₃ (at O172, which was bonded to two In and one Al)", "note": "In HSE06 these two charges are never the lowest together. A cell of twice the area moves HSE06's energy of charge +2 by -0.41 eV, so the values aren't converged to better than that. In a cell of twice the area, charge 0 relaxed to other bonds, which is part of its change there.", "HSE06": 2.65, "HISS": 3.29, "TASK": 2.03, "r²SCAN": 1.76}, {"member": "0.1 Å into the amorphous Al₂O₃ from interface 1, bixbyite In₂O₃(001) under amorphous Al₂O₃ (at O118, which was bonded to two Al and two In)", "note": "In HSE06's charge +2, +1 and 0 the stack has rebonded well beyond the defect, and an atom over 5 Å away has moved by over 1 Å. Its energy and levels include that rearrangement. A cell of twice the area moves HSE06's energy of charge 0 by +0.76 eV, so the values aren't converged to better than that. In HSE06's charge +2 and +1 the atoms that have moved or rebonded reach nearly or right across the cell, so that form may need its own periodic images. ", "HSE06": 2.81, "HISS": 3.42, "TASK": 2.36, "r²SCAN": 2.04}, {"member": "3.0 Å into the amorphous Al₂O₃ from interface 1, bixbyite In₂O₃(001) under amorphous Al₂O₃ (at O199, which was bonded to three Al)", "note": "In HSE06 these two charges are never the lowest together. In HSE06's charge +2 the atoms that have moved or rebonded reach nearly or right across the cell, so that form may need its own periodic images. A cell of twice the area gave no check of it.", "HSE06": 5.34, "HISS": 6.23, "TASK": 4.45}, {"member": "4.0 Å into the amorphous Al₂O₃ from interface 1, bixbyite In₂O₃(001) under amorphous Al₂O₃ (at O217, which was bonded to three Al)", "note": "In HSE06 these two charges are never the lowest together. In HSE06's charge +2 the stack has rebonded well beyond the defect, and an atom over 5 Å away has moved by over 1 Å. Its energy and levels include that rearrangement. In HSE06's charge +2 the atoms that have moved or rebonded reach nearly or right across the cell, so that form may need its own periodic images. A cell of twice the area gave no check of it."}, {"member": "5.2 Å into the amorphous Al₂O₃ from interface 1, bixbyite In₂O₃(001) under amorphous Al₂O₃ (at O181, which was bonded to three Al)", "note": "In HSE06's charge +1 every held start rebonded, so that the defect left the site at which it was made, or spread into the glass. A level to a charge that stayed includes that rearrangement, which needn't be undone when the carrier returns. In r²SCAN charge +2 lies 2.63 eV lower, by its relaxation alone, once the defect has moved to a site nearby, which isn't counted here. A cell of twice the area moves HSE06's energy of charge +2 by -0.53 eV and +1 by +0.17 eV, so the values aren't converged to better than that. In a cell of twice the area, charge +2 relaxed to other bonds, which is part of its change there.", "HSE06": 2.12, "HISS": 2.71, "TASK": 1.41}]}, {"quantity": "the level +1/0, in eV over the valence edge of bixbyite In₂O₃", "methods_and_checks": ["Plane-wave PAW DFT, with waves that fade out about a cutoff of 510 eV and end at 561, the one k-point (¼, ¼, ¼) and 0.01 eV of Gaussian smearing. The meta-GGA r²SCAN and the screened hybrid HSE06 each relaxed all the atoms, at a fixed lattice. Each cell is a periodic stack of 200 to 350 atoms or so, and a charge's images are corrected for in a model of layered dielectrics. Each charge has the lowest form that a search found near that site with the charge kept at the defect. Where a level lies outside the stack's gap, one of its charges is only metastable, and may lie several eV over a form that gives its carrier to the bands. A layer's band edges are calculated apart, in the same functional on a k-mesh, and lined up by the potential at its inner atoms. They are the bulk material's, and lack a thin layer's confinement, though a monolayer's are those of the lone sheet. A crystal's have r²SCAN's shift from spin–orbit coupling, which nothing else has, and a glass's lie in the tails of its bands. Against 10 measured levels of dangling bonds at Si and SiC under SiO₂, HSE06 was 0.58 eV off on average (28% of the gap). That failed our check, as it did no better between like cases than predicting no change. On Si its +1/0 levels were on average 0.31 eV too low (28%), and its 0/−1 levels 0.13 eV too high (12%). On SiC those of a C adatom over a second-layer C, which may not be the measured centre, were 2.01 eV too high (62%). Against 46 measured levels of main-group defects in bulk crystals, placed in the middle of such stacks' channels, HSE06 gave a value for 43, and was 0.13 eV off on average (7% of the gap). That missed our marks, but beat predicting no change between like cases. Against 24 measured levels of transition metals placed likewise, HSE06 was 0.18 eV off on average (13% of the gap). That passed our check. Against 9 measured levels in insulators, which are less surely assigned, HSE06 gave a value for 7, and was 0.54 eV off on average (8% of the insulator's calculated gap), mostly too low. That missed our marks, but beat predicting no change between like cases. Against 36 measured valence offsets at insulators, HSE06 was 0.73 eV off on average (36% of their size), mostly too low. That missed our marks, but beat predicting no change between like cases. HSE06's isotropic hyperfine couplings were a median of 22% from 9 measured ones. That missed our marks, but beat predicting no change between like cases. On amorphous Al₂O₃ on bixbyite In₂O₃(001): The disorder of so small a cell leaves a built-in field of about 0.5 V/nm in the film, in HSE06, which shifts its levels with depth. No vacancy was annealed. An ionic glass can close up around an ionised one, so charge +2 may reach lower forms, which would raise its levels. In two bulk cells of amorphous IGZO, anneals gained 0.5 to 0.9 eV, though much of that may have been the glass's own ageing."], "members": [{"member": "7.3 Å into the bixbyite In₂O₃ from interface 1, bixbyite In₂O₃(001) under amorphous Al₂O₃ (at O53, which was bonded to four In)", "note": "In a cell of twice the area, charge +2 relaxed to other bonds, which is part of its change there.", "HSE06": 2.72, "HISS": 3.38, "TASK": 2.22, "r²SCAN": 1.94}, {"member": "4.7 Å into the bixbyite In₂O₃ from interface 1, bixbyite In₂O₃(001) under amorphous Al₂O₃ (at O83, which was bonded to four In)", "HSE06": 2.71, "HISS": 3.39, "TASK": 2.22, "r²SCAN": 1.93}, {"member": "2.4 Å into the bixbyite In₂O₃ from interface 1, bixbyite In₂O₃(001) under amorphous Al₂O₃ (at O100, which was bonded to four In)", "note": "In HSE06 these two charges are never the lowest together.", "HSE06": 2.68, "HISS": 3.36, "TASK": 1.7, "r²SCAN": 1.87}, {"member": "0.0 Å into the bixbyite In₂O₃ from interface 1, bixbyite In₂O₃(001) under amorphous Al₂O₃ (at O172, which was bonded to two In and one Al)", "note": "In HSE06 these two charges are never the lowest together. A cell of twice the area moves HSE06's energy of charge +2 by -0.41 eV, so the values aren't converged to better than that. In a cell of twice the area, charge 0 relaxed to other bonds, which is part of its change there.", "HSE06": 1.95, "HISS": 2.54, "TASK": 1.3, "r²SCAN": 1.2}, {"member": "0.1 Å into the amorphous Al₂O₃ from interface 1, bixbyite In₂O₃(001) under amorphous Al₂O₃ (at O118, which was bonded to two Al and two In)", "note": "In HSE06's charge +2, +1 and 0 the stack has rebonded well beyond the defect, and an atom over 5 Å away has moved by over 1 Å. Its energy and levels include that rearrangement. A cell of twice the area moves HSE06's energy of charge 0 by +0.76 eV, so the values aren't converged to better than that. In HSE06's charge +2 and +1 the atoms that have moved or rebonded reach nearly or right across the cell, so that form may need its own periodic images. ", "HSE06": 2.97, "HISS": 3.66, "TASK": 2.34, "r²SCAN": 2.19}, {"member": "3.0 Å into the amorphous Al₂O₃ from interface 1, bixbyite In₂O₃(001) under amorphous Al₂O₃ (at O199, which was bonded to three Al)", "note": "In HSE06 these two charges are never the lowest together. In HSE06's charge +2 the atoms that have moved or rebonded reach nearly or right across the cell, so that form may need its own periodic images. A cell of twice the area gave no check of it.", "HSE06": 2.79, "HISS": 3.44, "TASK": 2.4, "r²SCAN": 2.13}, {"member": "4.0 Å into the amorphous Al₂O₃ from interface 1, bixbyite In₂O₃(001) under amorphous Al₂O₃ (at O217, which was bonded to three Al)", "note": "In HSE06 these two charges are never the lowest together. In HSE06's charge +2 the stack has rebonded well beyond the defect, and an atom over 5 Å away has moved by over 1 Å. Its energy and levels include that rearrangement. In HSE06's charge +2 the atoms that have moved or rebonded reach nearly or right across the cell, so that form may need its own periodic images. A cell of twice the area gave no check of it.", "HSE06": 3.06, "HISS": 3.74, "TASK": 2.67, "r²SCAN": 2.38}, {"member": "5.2 Å into the amorphous Al₂O₃ from interface 1, bixbyite In₂O₃(001) under amorphous Al₂O₃ (at O181, which was bonded to three Al)", "note": "In HSE06's charge +1 every held start rebonded, so that the defect left the site at which it was made, or spread into the glass. A level to a charge that stayed includes that rearrangement, which needn't be undone when the carrier returns. In r²SCAN charge +2 lies 2.63 eV lower, by its relaxation alone, once the defect has moved to a site nearby, which isn't counted here. A cell of twice the area moves HSE06's energy of charge +2 by -0.53 eV and +1 by +0.17 eV, so the values aren't converged to better than that. In a cell of twice the area, charge +2 relaxed to other bonds, which is part of its change there.", "HSE06": 4.03, "HISS": 4.77, "TASK": 3.57}], "agreement": {"margin": 0.05, "HISS against HSE06": {"on_each_member's_sign": {"agree": 8, "disagree": 0}, "on_each_pair's_order": {"agree": 24, "disagree": 0, "too_close_to_tell": 4}, "mean_difference": 0.671, "mean_absolute_difference_as_percent_of_the_mean_size": 23.4, "mean_absolute_difference_in_changes_between_members_as_percent_of_their_mean_size": 7.6}, "TASK against HSE06": {"on_each_member's_sign": {"agree": 8, "disagree": 0}, "on_each_pair's_order": {"agree": 24, "disagree": 1, "too_close_to_tell": 3}, "mean_difference": -0.561, "mean_absolute_difference_as_percent_of_the_mean_size": 19.6, "mean_absolute_difference_in_changes_between_members_as_percent_of_their_mean_size": 34.4}, "r²SCAN against HSE06": {"on_each_member's_sign": {"agree": 7, "disagree": 0}, "on_each_pair's_order": {"agree": 18, "disagree": 0, "too_close_to_tell": 3}, "mean_difference": -0.749, "mean_absolute_difference_as_percent_of_the_mean_size": 27.8, "mean_absolute_difference_in_changes_between_members_as_percent_of_their_mean_size": 17.0}}}, {"quantity": "the formation energy of charge +2, in eV, with atoms exchanged with their elements and the Fermi level at the valence edge of bixbyite In₂O₃"}, {"quantity": "the formation energy of charge +1, in eV, with atoms exchanged with their elements and the Fermi level at the valence edge of bixbyite In₂O₃"}, {"quantity": "the formation energy of charge 0, in eV, with atoms exchanged with their elements"}, {"quantity": "the level +2/0, in eV over the valence edge of bixbyite In₂O₃", "methods_and_checks": ["Plane-wave PAW DFT, with waves that fade out about a cutoff of 510 eV and end at 561, the one k-point (¼, ¼, ¼) and 0.01 eV of Gaussian smearing. The meta-GGA r²SCAN and the screened hybrid HSE06 each relaxed all the atoms, at a fixed lattice. Each cell is a periodic stack of 200 to 350 atoms or so, and a charge's images are corrected for in a model of layered dielectrics. Each charge has the lowest form that a search found near that site with the charge kept at the defect. Where a level lies outside the stack's gap, one of its charges is only metastable, and may lie several eV over a form that gives its carrier to the bands. A layer's band edges are calculated apart, in the same functional on a k-mesh, and lined up by the potential at its inner atoms. They are the bulk material's, and lack a thin layer's confinement, though a monolayer's are those of the lone sheet. A crystal's have r²SCAN's shift from spin–orbit coupling, which nothing else has, and a glass's lie in the tails of its bands. Against 10 measured levels of dangling bonds at Si and SiC under SiO₂, HSE06 was 0.58 eV off on average (28% of the gap). That failed our check, as it did no better between like cases than predicting no change. On Si its +1/0 levels were on average 0.31 eV too low (28%), and its 0/−1 levels 0.13 eV too high (12%). On SiC those of a C adatom over a second-layer C, which may not be the measured centre, were 2.01 eV too high (62%). Against 46 measured levels of main-group defects in bulk crystals, placed in the middle of such stacks' channels, HSE06 gave a value for 43, and was 0.13 eV off on average (7% of the gap). That missed our marks, but beat predicting no change between like cases. Against 24 measured levels of transition metals placed likewise, HSE06 was 0.18 eV off on average (13% of the gap). That passed our check. Against 9 measured levels in insulators, which are less surely assigned, HSE06 gave a value for 7, and was 0.54 eV off on average (8% of the insulator's calculated gap), mostly too low. That missed our marks, but beat predicting no change between like cases. Against 36 measured valence offsets at insulators, HSE06 was 0.73 eV off on average (36% of their size), mostly too low. That missed our marks, but beat predicting no change between like cases. HSE06's isotropic hyperfine couplings were a median of 22% from 9 measured ones. That missed our marks, but beat predicting no change between like cases. On amorphous Al₂O₃ on bixbyite In₂O₃(001): The disorder of so small a cell leaves a built-in field of about 0.5 V/nm in the film, in HSE06, which shifts its levels with depth. No vacancy was annealed. An ionic glass can close up around an ionised one, so charge +2 may reach lower forms, which would raise its levels. In two bulk cells of amorphous IGZO, anneals gained 0.5 to 0.9 eV, though much of that may have been the glass's own ageing."], "members": [{"member": "2.4 Å into the bixbyite In₂O₃ from interface 1, bixbyite In₂O₃(001) under amorphous Al₂O₃ (at O100, which was bonded to four In)", "HSE06": 2.77, "HISS": 3.45, "TASK": 2.07, "r²SCAN": 1.97}, {"member": "0.0 Å into the bixbyite In₂O₃ from interface 1, bixbyite In₂O₃(001) under amorphous Al₂O₃ (at O172, which was bonded to two In and one Al)", "note": "A cell of twice the area moves HSE06's energy of charge +2 by -0.41 eV, so the values aren't converged to better than that. In a cell of twice the area, charge 0 relaxed to other bonds, which is part of its change there.", "HSE06": 2.3, "HISS": 2.91, "TASK": 1.67, "r²SCAN": 1.48}, {"member": "1.9 Å into the amorphous Al₂O₃ from interface 1, bixbyite In₂O₃(001) under amorphous Al₂O₃ (at O203, which was bonded to three Al)", "note": "In HSE06 these atoms have left their sites in the clean stack, by up to 2.2 Å: in charge +2, Al164. The energies and levels of such a charge include that rearrangement. A cell of twice the area moves HSE06's energy of charge +2 by +0.20 eV, so the values aren't converged to better than that. In a cell of twice the area, charge +2 relaxed to other bonds, which is part of its change there.", "HSE06": 4.36, "HISS": 5.11, "TASK": 3.93, "r²SCAN": 3.59}, {"member": "3.0 Å into the amorphous Al₂O₃ from interface 1, bixbyite In₂O₃(001) under amorphous Al₂O₃ (at O199, which was bonded to three Al)", "note": "In HSE06's charge +2 the atoms that have moved or rebonded reach nearly or right across the cell, so that form may need its own periodic images. A cell of twice the area gave no check of it.", "HSE06": 4.07, "HISS": 4.84, "TASK": 3.42, "r²SCAN": 3.25}, {"member": "4.0 Å into the amorphous Al₂O₃ from interface 1, bixbyite In₂O₃(001) under amorphous Al₂O₃ (at O217, which was bonded to three Al)", "note": "In HSE06's charge +2 the stack has rebonded well beyond the defect, and an atom over 5 Å away has moved by over 1 Å. Its energy and levels include that rearrangement. In HSE06's charge +2 the atoms that have moved or rebonded reach nearly or right across the cell, so that form may need its own periodic images. A cell of twice the area gave no check of it.", "HSE06": 3.65, "HISS": 4.31, "TASK": 3.11, "r²SCAN": 2.85}], "agreement": {"margin": 0.05, "HISS against HSE06": {"on_each_member's_sign": {"agree": 5, "disagree": 0}, "on_each_pair's_order": {"agree": 10, "disagree": 0}, "mean_difference": 0.694, "mean_absolute_difference_as_percent_of_the_mean_size": 20.2, "mean_absolute_difference_in_changes_between_members_as_percent_of_their_mean_size": 7.6}, "TASK against HSE06": {"on_each_member's_sign": {"agree": 5, "disagree": 0}, "on_each_pair's_order": {"agree": 10, "disagree": 0}, "mean_difference": -0.59, "mean_absolute_difference_as_percent_of_the_mean_size": 17.2, "mean_absolute_difference_in_changes_between_members_as_percent_of_their_mean_size": 12.0}, "r²SCAN against HSE06": {"on_each_member's_sign": {"agree": 5, "disagree": 0}, "on_each_pair's_order": {"agree": 10, "disagree": 0}, "mean_difference": -0.802, "mean_absolute_difference_as_percent_of_the_mean_size": 23.4, "mean_absolute_difference_in_changes_between_members_as_percent_of_their_mean_size": 2.2}}}]}